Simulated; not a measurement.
{"formula": "V3Ru3Si2", "space_group": "R3m", "property": "plasma frequency and Fermi velocity", "method": {"name": "r²SCAN", "program": "The DFT code and BoltzTraP2 26.3.1", "known_error": "In our tests on 28 metals, its plasma frequencies missed the measured ones by 13% in the median and were mostly too high, most of all in the magnets Fe and FeSn, at 1.7 and 2.6 times the measured."}, "notes": ["BoltzTraP2 interpolated the bands from 213 irreducible k-points. The sums over the Fermi surface are at 300 K, without spin–orbit coupling. The plasma frequency is Drude's, unscreened. All electrons are taken to have one mean free path λ, which isn't calculated. Correlations that make electrons heavier are left out.", "These are the figures of the magnetic order that is given, and can change much with that order.", "The remaining notes are on the crystal's structure and ground state.", "r²SCAN can give a metal moments that are too large, or that the real one lacks, and can choose the wrong order."], "values": {"plasma_frequency_eV": 1.98, "rms_fermi_velocity_1e5_m_per_s": 2.07, "resistivity_times_mean_free_path_1e-16_ohm_m2": 30.2, "lowest_plasma_frequency_eV": 1.92, "highest_plasma_frequency_eV": 2.01, "resistivity_times_mean_free_path_along_best_axis_1e-16_ohm_m2": 29.3, "resistivity_times_mean_free_path_along_worst_axis_1e-16_ohm_m2": 32.2, "spin_polarisation_of_current_percent": -47}, "structure": {"cell": {"a": 4.167, "c": 20.428}, "sites": [["V", "3a", 0, 0, 0], ["V", "3a", 0, 0, 0.1209], ["V", "3a", 0, 0, 0.4968], ["Ru", "3a", 0, 0, 0.3712], ["Ru", "3a", 0, 0, 0.6222], ["Ru", "3a", 0, 0, 0.8718], ["Si", "3a", 0, 0, 0.2464], ["Si", "3a", 0, 0, 0.7472]], "relaxed_in": "r²SCAN", "starting_structure": "a calculated one from the Alexandria database"}, "ground_state": {"method": "r²SCAN", "program": "dft", "energy_above_hull_meV_per_atom": 14, "magnetic_order": "ferrimagnetic"}, "notes_on_the_results": {"notes": ["The plasma frequency is 2.01 eV in the ab plane and 1.92 along c, with a root mean square of 1.98.", "The resistivity times λ is 29.3 × 10⁻¹⁶ Ω m² in the ab plane and 32.2 along c, with a harmonic mean of 30.2.", "The mean plasma frequency is 1.02 eV for the majority spin and 1.70 eV for the minority spin, which add in squares. In these sums the two spins have 0.04 and 0.41 states per eV and atom, with root-mean-square velocities of 3.51 and 1.86 × 10⁵ m/s. With one relaxation time, the current's spin polarisation is 47%, in favour of the minority spin."]}, "run_times": {"this_property": ["r²SCAN single point with band energies, 3 runs (8 atoms, 864 k-points, spin-polarised): from 19 s (bands at 213 k-points) to 26 s (bands at 320 k-points) on 16 vCPUs (AMD EPYC), summing to 67 s.", "BoltzTraP2, band interpolation and Boltzmann transport, 2 runs (8 atoms, 8 bands): 4 s (98 irreducible k-points) and 4 s (213 irreducible k-points) on 4 vCPUs (Intel Xeon).", "Together these used 18 vCPU-minutes."]}}